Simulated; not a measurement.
{"material": "A free film of polar orthorhombic (Pca2₁) ZrO2 with (111) faces, 5 layers of cations thick, at +1.5% biaxial strain, bare", "series": ["A free film of polar orthorhombic (Pca2₁) ZrO2 with (111) faces, 5 layers of cations thick, bare. What changes is the strain.", "A free film of a compound in the phase polar orthorhombic (Pca2₁) with (111) faces, 5 layers of cations thick, at +1.5% biaxial strain, bare. What changes is the compound.", "A free film of ZrO2 with faces that come from the fluorite cube's {111}, 5 layers of cations thick, at +1.5% biaxial strain, bare. What changes is the phase and its face.", "A free film of polar orthorhombic (Pca2₁) ZrO2 with (111) faces, 5 layers of cations thick, at +1.5% biaxial strain. What changes is what cancels the polarisation's bound charge."], "method": "Plane-wave PAW DFT in VASP 6.6.1, with static nuclei and a 600 eV cutoff, on a neutral periodic film of Zr20O40 with 14 Å of vacuum and a dipole correction. It was cut from the crystal's r²SCAN+rVV10 structure (indexed on a cell of 5.273, 5.062 and 5.085 Å at 90.0°, 90.0° and 90.0°), with a face of 7.283 × 7.419 Å at 60.8°. Energies are on a 1×2 k-mesh that is shifted off Γ. Levels are on a 2×2 one with Γ, which can miss a band's edge, and so are HSE06's energies, as differences from r²SCAN+rVV10's. One-shot HSE06 is HSE06's energy and levels on r²SCAN+rVV10's orbitals, without self-consistency. There is no vibrational energy, substrate or electrode. The learned potential PET-MAD, with an electrostatic term of ours, relaxed 559 arrangements of a face on 1 cut between the layers of cations, with the inside held, and then 27 whole films. It also relaxed 2 starts made from the forms that like films take at another thickness or strain, in a smaller cell or in a like compound. With steps from PET-MAD, r²SCAN+rVV10 relaxed 2 structures, and this is the lowest that keeps the phase. The others ended +0.02 eV from it. No larger cell was searched, and no other phase unless this film or a like one fell into it. Every atom was free, with no symmetry. The other functionals' values are single points on that structure and on its crystal's. By our own marks, a film keeps its phase if at most a twentieth of its middle layers' bonds break, as few are new, and as vectors they lie within 0.35 Å of the crystal's on average. A bond that moves by over 1.2 Å counts as broken.", "known_errors": ["r²SCAN+rVV10's bare surface energies, as means over Wulff shapes, against 17 measured on oxides, nearly all by calorimetry on powders: 28% off on average (our mark is 25%), and 7 are too large in size; the changes between them are 79% off (mark 50%), and 37 of 49 go the right way. This missed our marks. The measurements disagree too: monoclinic ZrO2 has 3.45 J/m² by its heat of solution (Radha et al., 2009), and 1.93 by that of adsorbing water (Drazin and Castro, 2015).", "r²SCAN+rVV10's shifts of the outer atoms, against 18 from diffraction on TiO2, Al2O3, MgO and ZnO: 64% off on average (our mark is 40%), and 12 are too large in size; 16 of 18 have the right sign. This missed our marks.", "The crystals' ionisation energies in HSE06, one-shot or self-consistent, against 9 from photoemission on oxides and GaN: 7% off on average (our mark is 10%), and 3 are too large in size; the changes between them are 71% off (mark 50%), and 24 of 27 go the right way. This missed our marks.", "A search with twice the effort, from another seed, found a lower form, by over 0.02 J/m², in 0 of 40 bare films that keep their phase. The largest gain was 0.00 J/m², or 0% of their mean surface energy.", "The records give the forms so found, but a film with no such start may have missed as much.", "In PBEsol, Quantum ESPRESSO's energies for each area differ from VASP's by 1.1% on average, in 82 of our bare films.", "On average over the 319 of our bare ZrO2 films that had both, one-shot HSE06 differs from self-consistent HSE06 by 0.2% in the energy for each area, +0.05 eV (+0.6%) in the ionisation energy and +0.12 eV (+2.4%) in the gap."], "doubts": ["Some of these results are doubtful; see the notes after them."], "thickness_at_the_crystal's_density_nm": 1.46, "r²SCAN+rVV10_phase": "Of the 53 bonds that its middle has as cut, it has broken 0, and it has made 0 new. As vectors they lie 0.12 Å from the crystal's. The coordination there is 6.4. So it keeps its phase.", "energies": {"about": "The film's energy over that of its crystal under the same strain, for the area of its two faces, so it's their mean.", "excess_energy_J_per_m2": {"r²SCAN+rVV10": 1.61, "r²SCAN": 1.383, "PBEsol": 1.313, "LDA": 1.527, "one-shot HSE06": 1.28, "spread_as_percent_of_the_main_value": 20}, "the_compound's_usual_phase": "monoclinic (P2₁/c)", "the_film's_energy_over_that_phase's_crystal_meV_per_cation": {"r²SCAN+rVV10": 524.9, "r²SCAN": 467.6, "PBEsol": 459.6, "LDA": 526.8, "one-shot HSE06": 456.5}, "its_own_crystal's_part_of_that_meV_per_cation": {"r²SCAN+rVV10": 51.1, "r²SCAN": 60.7, "PBEsol": 73.2, "LDA": 77.5, "one-shot HSE06": 80.0}}, "r²SCAN+rVV10_stress": {"about": "The film's stress beyond its crystal's, as the mean of its two faces. It's positive where a face would shrink, and x is along the cell's first axis.", "excess_stress_N_per_m": {"xx": 2.25, "yy": 1.05, "xy": 0.17}, "the_crystal's_own_GPa": {"xx": 4.81, "yy": 5.09, "xy": 0.48}}, "r²SCAN+rVV10_polarisation": {"the_crystal's_bound_charge_by_formal_charges": "0.82 e on each face of the cell (28 μC/cm²), positive on the bottom", "cations'_mean_shift_against_the_anions_along_x_y_and_the_normal_A": {"in_the_crystal": [0.2, -0.105, -0.151], "in_the_film's_middle": [0.184, -0.078, -0.044]}, "about_that_shift": "The film's is the crystal's, plus the mean change in each middle cation's offset from the centre of the 8 anions that are its nearest in the unstrained crystal. ", "that_shift_in_the_middle_along_the_crystal's_as_percent_of_it": 70}, "levels_eV": {"the_top's_vacuum_over_the_bottom's": {"r²SCAN+rVV10": 1.18, "r²SCAN": 1.19, "PBEsol": 1.07, "LDA": 1.08}, "about_the_edges": "Against the vacuum beside each face. The film's own edges are its last filled and first empty levels, wherever in the film they lie. The crystal's edges are those of the bulk, placed by the mean potential at the middle layers' cations, so they leave out surface states and confinement.", "the_film's_own_edges": {"r²SCAN+rVV10": {"top": {"ionisation_energy": 7.01, "electron_affinity": 3.96}, "bottom": {"ionisation_energy": 5.83, "electron_affinity": 2.78}, "gap": 3.05}, "one-shot HSE06": {"top": {"ionisation_energy": 7.75, "electron_affinity": 3.5}, "bottom": {"ionisation_energy": 6.57, "electron_affinity": 2.33}, "gap": 4.24}}, "the_crystal's_edges": {"r²SCAN+rVV10": {"top": {"ionisation_energy": 7.81, "electron_affinity": 3.47}, "bottom": {"ionisation_energy": 6.64, "electron_affinity": 2.29}, "gap": 4.35}, "one-shot HSE06": {"top": {"ionisation_energy": 8.55, "electron_affinity": 2.99}, "bottom": {"ionisation_energy": 7.38, "electron_affinity": 1.82}, "gap": 5.56}}}, "r²SCAN+rVV10_structure": {"about": "Coordinations are Hoppe's effective ones, with their weighted bond lengths. An anion's charge is Bader's, with its hydrogens'. A face's anions are those down to 1.2 Å under its outer layer of cations.", "space_group_within_0.05_A": "P1", "its_cut_leaves_two_like_faces": false, "the_crystal": {"coordination": 6.7, "bond_A": 2.154, "bader_charge_e": 2.68, "anions": ["4 O on 3 cations at 2.12 Å, -1.33 e", "4 O on 4 cations at 2.21 Å, -1.35 e"]}, "layers_of_cations_from_the_top": {"coordination": [5.6, 6.5, 6.4, 6.5, 5.5], "bond_A": [2.131, 2.145, 2.141, 2.142, 2.118], "bader_charge_e": [2.65, 2.69, 2.68, 2.68, 2.64]}, "spacings_between_them_A": [2.912, 2.929, 2.941, 2.877], "their_changes_from_the_crystal's_percent": [-0.6, 0.0, 0.4, -1.8], "each_face's_anions_and_any_foreign_ones_inside": {"top": ["2 O on 2 cations at 2.01 Å, -1.26 e", "4 O on 3 cations at 2.17 Å, -1.34 e", "2 O on 4 cations at 2.22 Å, -1.34 e"], "bottom": ["2 O on 2 cations at 2.03 Å, -1.29 e", "4 O on 3 cations at 2.16 Å, -1.34 e", "2 O on 4 cations at 2.20 Å, -1.35 e"]}, "cell_A": [[7.283, 0.0, 0.0], [3.625, 6.473, 0.0], [0.0, 0.0, 27.7]], "fractional_positions": {"O": "0.2603 0.2696 0.7471; 0.7510 0.9481 0.7375; 0.3101 0.8575 0.7313; 0.8022 0.3253 0.7312; 0.1497 0.6397 0.7043; 0.6737 0.6704 0.6862; 0.5293 0.2635 0.6724; 0.1240 0.1806 0.6714; 0.9367 0.9563 0.6426; 0.4163 0.6277 0.6307; 0.4775 0.9898 0.6271; 0.9868 0.5371 0.6267; 0.8104 0.3300 0.5968; 0.3336 0.3467 0.5797; 0.7907 0.8684 0.5695; 0.1938 0.9389 0.5669; 0.5972 0.6432 0.5360; 0.0712 0.3140 0.5231; 0.1386 0.6688 0.5228; 0.6431 0.2248 0.5200; 0.4672 0.0152 0.4934; 0.9943 0.0232 0.4751; 0.4417 0.5525 0.4621; 0.8546 0.6282 0.4598; 0.2554 0.3257 0.4295; 0.7264 0.0018 0.4193; 0.7956 0.3559 0.4169; 0.3073 0.9026 0.4154; 0.1254 0.7036 0.3809; 0.6580 0.7039 0.3673; 0.1048 0.2268 0.3575; 0.4977 0.3122 0.3535; 0.8904 0.0325 0.3287; 0.4533 0.0265 0.3126; 0.3956 0.6722 0.3110; 0.9738 0.5708 0.3105; 0.7709 0.3920 0.2712; 0.7690 0.9005 0.2562; 0.3152 0.3460 0.2549; 0.1430 0.9882 0.2529", "Zr": "0.9827 0.9937 0.7131; 0.4664 0.0270 0.7085; 0.0046 0.4536 0.7077; 0.4789 0.5428 0.7042; 0.6663 0.6801 0.6087; 0.6502 0.1684 0.6052; 0.1329 0.7014 0.5999; 0.1475 0.2073 0.5992; 0.3246 0.3586 0.5013; 0.3143 0.8451 0.4984; 0.8014 0.8929 0.4955; 0.7896 0.3898 0.4949; 0.9822 0.0448 0.3985; 0.9787 0.5230 0.3916; 0.4523 0.0674 0.3878; 0.4623 0.5741 0.3875; 0.6576 0.7115 0.2917; 0.0865 0.7845 0.2911; 0.6074 0.2108 0.2841; 0.1238 0.2396 0.2830"}}, "notes_on_the_results": {"doubts": ["By formal charges, the crystal's polarisation and any moved ions leave over 11 μC/cm² on each face. So its energy and stress include those of the field and the changed polarisation throughout it, and aren't its faces' own."]}, "run_times": ["a crystal's r²SCAN+rVV10 relaxation in VASP, with steps from PET-MAD, 2 runs (12 atoms): 274 to 1,361 s each on 16 vCPUs (AMD EPYC).", "a crystal's r²SCAN+rVV10 relaxation in VASP, with steps from PET-MAD (12 atoms): 548 s on 8 vCPUs (AMD EPYC).", "a search of the faces with the learned potential PET-MAD, 2 runs (60 atoms): 251 to 476 s each on 16 vCPUs (AMD EPYC, Intel Xeon).", "a film's r²SCAN+rVV10 relaxation in VASP, with steps from PET-MAD, 2 runs (60 atoms): 890 to 901 s each on 16 vCPUs (AMD EPYC, Intel Xeon).", "relaxations with the learned potential PET-MAD (60 atoms): 79 s on 8 vCPUs (AMD EPYC).", "a film's single points in VASP, in r²SCAN+rVV10, r²SCAN, PBEsol and the LDA, with Bader's charges by critic2 (60 atoms): 1,462 s on 16 vCPUs (AMD EPYC).", "a film's one-shot HSE06 single point in VASP, after one in r²SCAN+rVV10 (60 atoms): 1,601 s on 16 vCPUs (AMD EPYC).", "a crystal's single points in VASP, in r²SCAN+rVV10, r²SCAN, PBEsol and the LDA, with Bader's charges by critic2, 2 runs (12 atoms): 171 to 209 s each on 8 vCPUs (AMD EPYC, Intel Xeon).", "a crystal's one-shot HSE06 single point in VASP, after one in r²SCAN+rVV10, 4 runs (12 atoms): 171 to 297 s each on 8 vCPUs (AMD EPYC).", "a crystal's single points in VASP, in r²SCAN+rVV10, r²SCAN, PBEsol and the LDA, with Bader's charges by critic2, 2 runs (12 atoms): 179 to 240 s each on 16 vCPUs (AMD EPYC)."]}